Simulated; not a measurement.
{"formula": "Nb4GaAl", "space_group": "P4/mcc", "property": "electric field gradients and quadrupole couplings", "method": {"name": "r²SCAN", "program": "dft", "known_error": "In our tests on 74 crystals, 83 quadrupole couplings of various elements lay typically 10% from the measured ones, and within 25% four times in five, though small ones can be far off."}, "notes": ["The gradients are for atoms at rest. Vzz is the tensor's principal value of largest size. A coupling is the size of eQVzz/h, for the isotope's tabulated quadrupole moment Q (Stone, IAEA, INDC(NDS)-0833, 2021)."], "caution": "Some of these results are doubtful; see the notes after them.", "structure": {"cell": {"a": 6.305, "c": 5.195}, "sites": [["Nb", "8m", 0.1535, 0.3431, 0], ["Ga", "2a", 0, 0, 0.25], ["Al", "2c", 0.5, 0.5, 0.25]], "relaxed_in": "r²SCAN", "starting_structure": "a calculated one from the Alexandria database"}, "values": {"sites": {"Nb": {"Vzz_1e21_V_per_m2": 4.15, "asymmetry": 1.0, "isotope": "93Nb", "quadrupole_coupling_size_MHz": 32.1, "highest_NQR_line_MHz": 4.9}, "Ga": {"Vzz_1e21_V_per_m2": 6.6, "asymmetry": 0.0, "isotope": "69Ga", "quadrupole_coupling_size_MHz": 27.3, "highest_NQR_line_MHz": 13.6}, "Al": {"Vzz_1e21_V_per_m2": 1.4, "asymmetry": 0.0, "Vzz_axis": "along c (towards a neighbouring Al)", "isotope": "27Al", "quadrupole_coupling_size_MHz": 4.96, "highest_NQR_line_MHz": 1.49}}}, "ground_state": {"method": "r²SCAN", "program": "dft", "energy_above_hull_meV_per_atom": 85, "magnetic_order": "none"}, "notes_on_the_results": {"notes": ["By Löwdin's projections, Al's p orbital along the axis of Vzz holds 0.73 electrons, and the two across it 0.88 each on average. These counts move charge from anions to cations, so they compare only between sites with like neighbours, and to about 0.03 electron. In our tests an imbalance of under 0.2 electron followed the gradient poorly.", "At Nb and Ga, a coarser mesh of k-points may change the gradient by up to a quarter, or by 0.04 × 10²¹ V/m² where it is small.", "Where the asymmetry is near 1, Vzz's sign and axis say little."]}, "run_times": {"this_property": ["r²SCAN single point with electric field gradients (12 atoms, 882 k-points): 12 s on 16 vCPUs (Intel Xeon).", "r²SCAN single point with electric field gradients (12 atoms, 432 k-points): 22 s on 4 vCPUs (Intel Xeon).", "r²SCAN single point (12 atoms, 432 k-points): 27 s on 4 vCPUs (Intel Xeon).", "Together these used 6.5 vCPU-minutes."]}}